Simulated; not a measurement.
{"formula": "CsLiHgSe2", "space_group": "I-4m2", "property": "band gap", "method": {"name": "HSE06, without phonons or spin–orbit coupling, but for the values that name the coupling", "program": "dft", "known_error": "In our tests on 150 semiconductors to which it gave 1 to 4 eV, HSE06 missed the measured gap by 0.3 eV on average, and was up to about 1 eV too narrow in ionic ones."}, "notes": ["The change that spin–orbit coupling makes to the gap is from HSE06 made self-consistent with it.", "In our tests on 16 gaps under 4 eV, HSE06 with the coupling was 0.2 eV narrower than measured on average, and it can be 1 eV narrower in an ionic crystal."], "structure": {"cell": {"a": 4.377, "c": 14.563}, "sites": [["Cs", "2a", 0, 0, 0], ["Li", "2c", 0, 0.5, 0.25], ["Hg", "2d", 0, 0.5, 0.75], ["Se", "4e", 0, 0, 0.3567]], "relaxed_in": "r²SCAN+rVV10", "starting_structure": "a calculated one from the Alexandria database"}, "values": {"band_gap_eV": 1.76, "gap_type": "direct", "valence_top_at": "Γ", "conduction_bottom_at": "Γ", "least_direct_gap_eV": 1.76, "band_gap_with_spin_orbit_eV": 1.66, "least_direct_gap_with_spin_orbit_eV": 1.66}, "ground_state": {"method": "r²SCAN+rVV10", "program": "dft", "energy_above_hull_meV_per_atom": 0, "band_gap_eV": 1.3, "band_gap_with_spin_orbit_eV": 1.22, "magnetic_order": "none"}, "run_times": {"this_property": ["HSE06 single point with band energies (5 atoms, 147 k-points, bands at 1 k-point): 13 s on 16 vCPUs (Intel Xeon).", "HSE06 single point (5 atoms, 32 k-points): 12 s on 16 vCPUs (Intel Xeon).", "HSE06+SOC single point (5 atoms, 32 k-points): 42 s on 16 vCPUs (Intel Xeon).", "Together these used 18 vCPU-minutes."]}}